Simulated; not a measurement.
{"formula": "SrIrAlSi2", "space_group": "I-4m2", "property": "band gap", "method": {"name": "HSE06, without phonons or spin–orbit coupling", "program": "dft", "known_error": "In our tests HSE06 closed several narrow gaps, of up to 0.3 eV, and an optical one of 0.75 eV. A zero can also be false where the real crystal has a lower symmetry."}, "structure": {"cell": {"a": 4.083, "c": 10.788}, "sites": [["Sr", "2a", 0, 0, 0], ["Ir", "2c", 0, 0.5, 0.25], ["Al", "2d", 0, 0.5, 0.75], ["Si", "4e", 0, 0, 0.3813]], "relaxed_in": "r²SCAN", "starting_structure": "a calculated one from the Alexandria database"}, "values": {"band_gap_eV": 0.0, "band_gap_with_spin_orbit_eV": null}, "ground_state": {"method": "r²SCAN", "program": "dft", "energy_above_hull_meV_per_atom": 76, "band_gap_eV": 0.0, "band_gap_with_spin_orbit_eV": 0.0, "magnetic_order": "none"}, "notes_on_the_results": {"notes": ["HSE06 with spin–orbit coupling wasn't run, since so plain a metal would have no gap with it either."]}, "run_times": {"this_property": ["HSE06 single point with band energies (5 atoms, 243 k-points, bands at 7 k-points): 18 s on 16 vCPUs (AMD EPYC)."]}}